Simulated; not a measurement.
{"formula": "C12H18N6O", "space_group": "C2/c", "property": "spin–orbit splittings at the band edges", "method": {"name": "r²SCAN with spin–orbit coupling", "program": "dft", "known_error": "In our tests on 11 semiconductors with no atom heavier than tellurium, r²SCAN's split-off energies were typically 5% under the measured ones (in Carrier and Wei, arXiv:cond-mat/0403409), while its gaps are usually too narrow, and its spin splittings have had only one test against measurement (Sakano et al., arXiv:1205.3005)."}, "notes": ["The bands, and so the gap, were made self-consistent with spin–orbit coupling, with no atom moved.", "The crystal has an inversion, which with time reversal keeps every level twofold, so no band's spins are split.", "Coordinates of k are in the reciprocal axes of the conventional cell.", "The remaining notes are on the crystal's structure and ground state.", "In a crystal of molecules, the gap in r²SCAN+rVV10 was typically 35 to 45% narrower than by G₀W₀ in our tests."], "values": {"r²SCAN_gap_without_the_coupling_eV": 3.14, "r²SCAN_gap_with_the_coupling_eV": 3.14, "valence_top_at": "zone-boundary point k = (0.5, 0.5, −0.5)", "conduction_bottom_at": "zone-boundary point k = (0, 1, 0)", "valence_spin_splitting_meV": 0, "valence_spin_splitting_coefficient_α_eV_Å": 0, "conduction_spin_splitting_meV": 0, "conduction_spin_splitting_coefficient_α_eV_Å": 0}, "structure": {"cell": {"a": 9.245, "b": 12.004, "c": 11.596, "beta": 96.54}, "sites": [["C", "8f", 0.0298, 0.1361, 0.0946], ["C", "8f", 0.1201, 0.1246, 0.3837], ["C", "8f", 0.1541, 0.3422, 0.6482], ["C", "8f", 0.1882, 0.3263, 0.3537], ["C", "8f", 0.1757, 0.4551, 0.6376], ["C", "8f", 0.2438, 0.224, 0.0596], ["H", "8f", 0.0628, 0.0782, 0.8012], ["H", "8f", 0.0615, 0.2923, 0.6641], ["H", "8f", 0.0844, 0.0558, 0.085], ["H", "8f", 0.0979, 0.4782, 0.1405], ["H", "8f", 0.1193, 0.341, 0.2724], ["H", "8f", 0.1332, 0.3561, 0.4257], ["H", "8f", 0.1892, 0.2269, 0.8751], ["H", "8f", 0.2136, 0.3617, 0.939], ["H", "8f", 0.2077, 0.1322, 0.6495], ["O", "4e", 0, 0.8723, 0.25], ["N", "8f", 0.0943, 0.229, 0.085], ["N", "8f", 0.1842, 0.0249, 0.3816], ["N", "8f", 0.2163, 0.2074, 0.3656]], "relaxed_in": "r²SCAN+rVV10", "starting_structure": "a measured one from the Crystallography Open Database"}, "ground_state": {"method": "r²SCAN+rVV10", "program": "dft", "energy_above_hull_meV_per_atom": 199, "magnetic_order": "none"}, "notes_on_the_results": {"notes": ["Without the coupling, the conduction edge at the zone-boundary point k = (0, 1, 0) has three levels within 231 meV. With it, the second pair of levels there lies 230 meV higher than the first, and the third 231 meV higher. The closest fit to one threefold level has a split-off energy of under 1 meV. That doesn't count as a value, since unrelated levels can fit so small an energy by chance.", "Without the coupling, the valence edge isn't a threefold level that lies clear of the other bands, so it gets no split-off energy.", "The remaining notes are on the crystal's structure and ground state.", "Its volume ends 6% smaller than in the measured structure from which it began. The calculation leaves out thermal and zero-point expansion."]}, "run_times": {"this_property": ["r²SCAN single point, 2 runs (74 atoms): 9 s (18 k-points) and 14 s (63 k-points) on 16 vCPUs (AMD EPYC).", "r²SCAN single point with band energies, 2 runs (74 atoms, 18 k-points): 20 s (bands at 53 k-points) and 21 s (bands at 54 k-points) on 16 vCPUs.", "r²SCAN+SOC single point with band energies (74 atoms, 18 k-points, with a search for the band edges over many further k-points): 20 s on 16 vCPUs (AMD EPYC).", "Together these used 22 vCPU-minutes."]}}